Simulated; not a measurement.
{"material": "amorphous SiO₂/largely crystalline HfO₂ with an oxide layer of 50% Mo and 50% Yb", "family": "dipole layers between amorphous silica and largely crystalline hafnia", "design": {"dopant": "Yb", "codopant": "Mo", "share": 50}, "added_cations_1e14_per_cm2": {"Mo": 3.63, "Yb": 3.63}, "method": "Learned potentials made this structure. NEP89 quenched the two films, and PET-MAD relaxed them, and then, with every mass set to 25 u, melted the middle of the stack at 5000 K, held it at 3200 K for 4.5 ps, cooled it to 1400 K in 9 ps and then to 100 K, and relaxed it. r²SCAN in VASP at 420 eV (PAW, Γ point, dipole correction) then relaxed it for up to 12 steps, towards 0.12 eV/Å. Atoms tagged 0 stayed where the potentials put them, and those tagged 2 moved as one body. A threshold shift is the vacuum step of a blank, which is the same stack with a layer of HfO₂, less this stack's. The learned potential is poor for open 4f shells, so it melted Lu in place of Yb, and only the DFT relaxation tells the two apart. There Yb is trivalent, with its 4f electrons held in the core, so their levels are left out of the gap. Our DFT code has no PAW file of Eu, Gd or Yb with 4f in the core, so VASP calculated these cells. The undoped ones are our DFT code's.", "check_against_measurements": "This method missed its check: for six elements, differences between mean shifts were 0.32 V off, where 0.25 was allowed and predicting no change gives 0.44. That supports a large change's direction, and not its size. The other quantities are unchecked. No measured shift was compared for Mo. No measured shift was compared for Yb.", "limits": "There is no silicon channel, gate metal or fixed charge, and the layer was put at the interface by hand. The potentials have no explicit long-range electrostatics. PET-MAD's energies favour large dipoles more than r²SCAN's do, so it probably exaggerates differences between layers. The slab's free faces can set its gap. The melt's height is fixed by an assumed volume for each oxide, which the added thickness mostly repeats.", "note": "This is one small glass. Its step scatters from glass to glass by 0.6 to 1.2 V, depending on the layer, so only the mean of many is a prediction. A state's shares are of its weight inside VASP's PAW spheres, and another division would give other shares.", "zero_of_the_shifts": "The blank only adds HfO₂ to HfO₂, which should shift nothing, yet its vacuum step lies 0.26 ± 0.05 V from that of the stack with no layer, for an unknown cause. So the zero of these shifts is unsure by about that much, and those from the blank were mostly more negative than the measured ones. This layer's mean shift is negative from the blank and positive from the stack with no layer, so the calculation doesn't show which way it moves a threshold.", "threshold_shift_of_all_cells_V": {"mean": -0.118, "standard_error": 0.078, "cells": 128, "mean_from_the_stack_with_no_layer": 0.147}, "r2SCAN": {"vacuum_step_hafnia_less_silica_eV": -0.373, "slab_gap_eV": 2.064, "highest_filled_state_shares": {"O": 0.94, "Si": 0.0, "Hf": 0.0, "Yb": 0.05, "Mo": 0.01}, "lowest_empty_state_shares": {"O": 0.25, "Si": 0.0, "Hf": 0.0, "Yb": 0.04, "Mo": 0.7}, "threshold_shift_V": -0.174, "largest_force_left_eV_per_angstrom": 0.179, "dopants": {"Mo": {"effective_coordination_number": 3.72, "oxygen_bond_angstrom": 1.768, "share_of_its_oxygens_on_Si": 0.2, "share_of_its_oxygens_on_Hf": 0.2}, "Yb": {"effective_coordination_number": 5.09, "oxygen_bond_angstrom": 2.205, "share_of_its_oxygens_on_Si": 0.53, "share_of_its_oxygens_on_Hf": 0.21}}, "Si_O_Si_bridges": 42, "oxygens_on_one_Si": 12, "O_O_bonds": 0}, "structure_from_the_learned_potentials": {"cell_angstrom": [10.5, 10.5, 30.0], "elements": "O O Si Si O O O O O Si O O O Si Si Si O O Si O Si O O Si O Si O Si O O O O O O O Si Si O Si O Si Si Si O O O Si Si O Si O O O O Si O O Si O O O O O O Si O O O O O Si O Hf O O O O Hf Hf Hf O O O O O Hf O Hf O Hf O O O O Hf Hf O O Hf O O O Hf Hf Hf O O O O Hf O O Hf O O Hf Hf O O O O O O O O Hf O Hf O O O O Hf O O O Hf Hf O Hf O O Hf O O O Yb Mo Yb O O Yb O O O O O O Mo O O Mo O Mo O O O O Yb O", "tags": "01011100010100111110101100111011011000000010000101000001101110110101001122121222111121212111222212121112122211222112112212211112111212212221121211111111111111111111111111", "positions_angstrom": [[4.548, 9.423, 6.307], [9.89, 3.567, 9.309], [1.286, 8.733, 8.916], [0.598, 2.579, 9.819], [7.184, 0.537, 17.252], [4.377, 10.226, 9.915], [8.358, 1.677, 8.478], [8.595, 7.397, 7.771], [8.01, 4.345, 7.583], [3.985, 6.434, 10.292], [7.079, 8.586, 5.818], [1.234, 0.077, 13.094], [4.397, 6.359, 8.694], [4.321, 5.8, 7.198], [5.138, 9.334, 11.138], [7.443, 0.18, 15.639], [8.936, 8.686, 9.902], [8.012, 4.802, 12.14], [8.97, 5.981, 11.632], [0.946, 1.65, 8.46], [9.376, 7.322, 9.148], [2.76, 8.645, 8.229], [6.044, 1.526, 9.741], [3.218, 3.684, 10.944], [8.089, 6.135, 5.592], [7.242, 4.876, 6.238], [6.825, 9.446, 11.222], [4.417, 1.342, 9.646], [2.782, 8.77, 14.774], [6.336, 0.711, 5.336], [4.791, 7.741, 10.863], [2.494, 6.556, 11.04], [6.229, 2.314, 7.375], [2.689, 4.006, 12.46], [1.94, 6.201, 13.788], [0.662, 1.818, 6.849], [0.393, 9.435, 6.242], [3.767, 2.085, 8.309], [6.037, 2.273, 5.777], [2.039, 2.406, 6.273], [8.977, 3.139, 8.046], [6.831, 1.205, 8.376], [0.696, 9.602, 11.901], [0.237, 0.528, 5.943], [6.647, 10.227, 7.754], [4.456, 2.57, 5.636], [3.451, 2.866, 6.892], [8.333, 8.867, 11.379], [1.895, 8.942, 5.8], [1.402, 6.595, 12.278], [9.952, 2.892, 6.764], [6.951, 3.549, 5.266], [3.434, 4.455, 7.174], [9.718, 8.455, 5.648], [8.378, 7.651, 6.184], [3.929, 2.197, 10.965], [1.924, 3.57, 10.002], [3.227, 8.516, 6.655], [0.204, 1.875, 11.197], [0.04, 5.718, 12.025], [7.588, 4.447, 14.626], [3.613, 6.975, 6.327], [7.773, 2.266, 12.921], [4.295, 4.853, 10.642], [6.135, 9.835, 6.257], [8.866, 6.067, 10.016], [0.512, 7.299, 9.093], [8.427, 7.443, 12.171], [0.296, 9.447, 7.855], [5.799, 5.492, 6.632], [7.207, 3.792, 13.125], [1.27, 9.559, 10.355], [1.496, 0.128, 23.204], [5.331, 8.883, 22.725], [6.475, 7.087, 21.024], [0.128, 0.132, 24.677], [0.884, 8.104, 12.428], [9.333, 1.878, 24.305], [1.495, 7.128, 23.203], [9.333, 8.877, 24.307], [9.263, 3.639, 20.914], [7.731, 9.098, 15.662], [3.657, 8.914, 19.021], [9.161, 7.256, 20.687], [5.376, 7.131, 24.683], [7.644, 7.064, 19.3], [8.188, 0.128, 24.733], [5.048, 5.357, 20.588], [2.608, 1.878, 22.921], [10.331, 5.434, 20.582], [1.251, 3.628, 21.073], [0.44, 5.203, 16.036], [0.128, 7.131, 24.678], [8.188, 3.629, 24.732], [4.08, 8.877, 24.308], [6.744, 7.129, 23.21], [9.206, 0.04, 20.754], [0.081, 5.384, 22.72], [2.479, 0.113, 19.401], [7.856, 1.879, 22.921], [6.484, 8.842, 19.147], [1.173, 8.971, 18.962], [7.821, 3.642, 19.494], [1.496, 3.629, 23.204], [5.061, 8.866, 20.568], [8.187, 7.128, 24.734], [5.376, 0.13, 24.682], [7.857, 5.38, 22.92], [3.913, 3.573, 20.846], [5.069, 1.886, 20.625], [7.858, 8.878, 22.921], [5.376, 3.63, 24.684], [4.08, 5.378, 24.31], [8.908, 5.388, 19.13], [8.871, 1.874, 19.154], [4.081, 1.877, 24.31], [7.697, 0.137, 19.291], [6.436, 5.314, 19.154], [0.081, 8.883, 22.721], [5.33, 5.383, 22.726], [1.237, 7.163, 20.951], [0.128, 3.63, 24.676], [2.935, 3.629, 24.732], [8.908, 0.72, 15.124], [1.242, 1.878, 19.126], [10.32, 1.848, 20.595], [6.474, 3.596, 21.092], [6.745, 0.128, 23.21], [6.469, 0.184, 20.998], [8.975, 8.988, 18.628], [8.099, 3.655, 17.316], [2.936, 0.128, 24.732], [2.515, 7.095, 19.236], [0.081, 1.883, 22.719], [2.609, 8.879, 22.917], [1.247, 0.103, 21.039], [9.332, 5.378, 24.306], [6.744, 3.629, 23.21], [5.329, 1.884, 22.726], [2.441, 3.648, 19.447], [3.949, 7.119, 20.748], [2.935, 7.128, 24.731], [10.352, 8.891, 20.496], [2.608, 5.379, 22.919], [7.265, 6.32, 16.946], [5.512, 3.824, 16.584], [9.755, 1.436, 13.148], [7.066, 4.677, 16.372], [5.27, 1.687, 17.134], [5.625, 3.584, 13.051], [0.948, 10.494, 15.9], [9.612, 9.348, 16.532], [9.492, 9.903, 12.038], [0.132, 7.801, 15.543], [3.305, 1.647, 13.997], [3.925, 0.164, 20.821], [3.744, 1.852, 18.82], [0.691, 2.784, 14.212], [2.378, 3.213, 14.07], [2.877, 4.064, 15.453], [3.653, 5.311, 19.04], [1.361, 6.54, 15.611], [4.701, 10.068, 12.478], [2.424, 10.41, 14.967], [3.56, 0.462, 16.24], [6.329, 2.0, 19.059], [6.128, 0.947, 15.035], [1.191, 5.308, 19.112], [5.506, 1.445, 13.087], [2.36, 6.924, 17.036]]}, "structure_after_r2SCAN": {"cell_angstrom": [10.5, 10.5, 30.0], "elements": "O O Si Si O O O O O Si O O O Si Si Si O O Si O Si O O Si O Si O Si O O O O O O O Si Si O Si O Si Si Si O O O Si Si O Si O O O O Si O O Si O O O O O O Si O O O O O Si O Hf O O O O Hf Hf Hf O O O O O Hf O Hf O Hf O O O O Hf Hf O O Hf O O O Hf Hf Hf O O O O Hf O O Hf O O Hf Hf O O O O O O O O Hf O Hf O O O O Hf O O O Hf Hf O Hf O O Hf O O O Yb Mo Yb O O Yb O O O O O O Mo O O Mo O Mo O O O O Yb O", "tags": "01011100010100111110101100111011011000000010000101000001101110110101001122121222111121212111222212121112122211222112112212211112111212212221121211111111111111111111111111", "positions_angstrom": [[4.548, 9.423, 6.307], [9.899, 3.576, 9.297], [1.286, 8.733, 8.916], [0.63, 2.61, 9.789], [7.341, 0.092, 16.849], [4.398, 10.158, 9.912], [8.358, 1.677, 8.478], [8.595, 7.397, 7.771], [8.01, 4.345, 7.583], [3.99, 6.366, 10.278], [7.079, 8.586, 5.818], [1.382, -0.02, 12.949], [4.397, 6.359, 8.694], [4.321, 5.8, 7.198], [5.081, 9.247, 11.171], [7.752, -0.096, 15.265], [8.875, 8.696, 9.905], [7.917, 4.786, 11.991], [8.907, 5.948, 11.548], [0.946, 1.65, 8.46], [9.366, 7.345, 9.146], [2.76, 8.645, 8.229], [6.031, 1.488, 9.744], [3.24, 3.616, 10.887], [8.089, 6.135, 5.592], [7.242, 4.876, 6.238], [6.781, 9.475, 11.341], [4.399, 1.274, 9.612], [2.912, 8.384, 14.309], [6.336, 0.711, 5.336], [4.805, 7.659, 10.886], [2.47, 6.492, 10.909], [6.229, 2.314, 7.375], [2.688, 3.85, 12.391], [1.946, 5.985, 13.536], [0.662, 1.818, 6.849], [0.393, 9.435, 6.242], [3.767, 2.085, 8.309], [6.037, 2.273, 5.777], [2.039, 2.406, 6.273], [8.977, 3.139, 8.046], [6.831, 1.205, 8.376], [0.707, 9.522, 11.844], [0.237, 0.528, 5.943], [6.647, 10.227, 7.754], [4.456, 2.57, 5.636], [3.451, 2.866, 6.892], [8.315, 8.86, 11.41], [1.895, 8.942, 5.8], [1.345, 6.487, 12.113], [9.952, 2.892, 6.764], [6.951, 3.549, 5.266], [3.434, 4.455, 7.174], [9.718, 8.455, 5.648], [8.378, 7.651, 6.184], [3.891, 2.105, 10.915], [1.962, 3.592, 9.914], [3.227, 8.516, 6.655], [0.294, 1.886, 11.16], [-0.024, 5.625, 11.877], [7.437, 4.439, 14.466], [3.613, 6.975, 6.327], [7.925, 2.266, 12.798], [4.318, 4.79, 10.61], [6.135, 9.835, 6.257], [8.806, 6.075, 9.94], [0.512, 7.299, 9.093], [8.398, 7.407, 12.129], [0.296, 9.447, 7.855], [5.799, 5.492, 6.632], [7.212, 3.732, 12.991], [1.294, 9.562, 10.316], [1.671, -0.259, 22.641], [5.506, 8.495, 22.162], [6.67, 6.608, 20.428], [0.302, -0.256, 24.114], [0.81, 7.989, 12.279], [9.508, 1.49, 23.741], [1.67, 6.741, 22.64], [9.508, 8.489, 23.744], [9.457, 3.239, 20.374], [8.17, 8.872, 15.095], [3.754, 8.499, 18.559], [9.37, 6.886, 20.138], [5.551, 6.744, 24.12], [7.848, 6.75, 18.737], [8.362, -0.26, 24.169], [5.253, 4.949, 20.024], [2.783, 1.491, 22.357], [10.478, 5.054, 20.049], [1.432, 3.221, 20.53], [0.398, 4.909, 15.824], [0.303, 6.744, 24.114], [8.362, 3.241, 24.168], [4.255, 8.489, 23.745], [6.919, 6.741, 22.646], [9.379, -0.33, 20.255], [0.255, 4.996, 22.156], [2.632, -0.256, 18.848], [8.031, 1.491, 22.358], [6.613, 8.484, 18.675], [1.245, 8.723, 18.358], [8.002, 3.218, 18.981], [1.67, 3.241, 22.64], [5.188, 8.483, 20.049], [8.362, 6.74, 24.17], [5.551, -0.257, 24.118], [8.031, 4.992, 22.357], [4.091, 3.185, 20.289], [5.215, 1.498, 20.102], [8.033, 8.49, 22.358], [5.551, 3.243, 24.12], [4.255, 4.99, 23.746], [9.018, 5.003, 18.666], [9.051, 1.466, 18.625], [4.256, 1.49, 23.747], [7.845, -0.249, 18.848], [6.547, 4.784, 18.464], [0.256, 8.495, 22.157], [5.505, 4.996, 22.162], [1.412, 6.821, 20.41], [0.302, 3.242, 24.112], [3.11, 3.242, 24.168], [9.208, 0.61, 14.97], [1.414, 1.505, 18.588], [10.505, 1.47, 20.054], [6.65, 3.242, 20.551], [6.92, -0.26, 22.646], [6.619, -0.189, 20.497], [9.088, 8.596, 18.188], [8.148, 3.33, 16.832], [3.11, -0.26, 24.168], [2.71, 6.677, 18.783], [0.255, 1.496, 22.155], [2.784, 8.491, 22.354], [1.43, -0.274, 20.491], [9.507, 4.991, 23.742], [6.919, 3.241, 22.646], [5.504, 1.496, 22.162], [2.612, 3.264, 18.91], [4.157, 6.708, 20.252], [3.11, 6.74, 24.167], [10.52, 8.532, 19.969], [2.783, 4.991, 22.356], [7.38, 6.219, 16.675], [5.496, 3.516, 16.243], [9.9, 1.432, 13.091], [7.0, 4.511, 16.258], [5.502, 1.35, 16.67], [5.654, 3.394, 12.813], [1.39, 10.199, 15.659], [9.968, 9.163, 16.228], [9.519, 9.88, 12.014], [0.283, 7.518, 15.269], [3.597, 1.576, 13.998], [4.09, -0.21, 20.256], [3.911, 1.468, 18.268], [0.893, 2.596, 14.198], [2.561, 3.056, 14.021], [2.927, 4.103, 15.325], [3.817, 4.943, 18.538], [1.416, 6.173, 15.36], [4.55, 9.966, 12.494], [2.785, 10.044, 14.597], [4.052, -0.14, 15.814], [6.508, 1.61, 18.581], [6.464, 0.689, 14.623], [1.354, 4.92, 18.617], [5.713, 1.3, 12.798], [2.522, 6.599, 16.681]]}, "run_times": ["melt and quench of 2 cells with the learned potential PET-MAD, 64 runs (170 atoms): 2,215 to 4,688 s each on 4 vCPUs (AMD EPYC, Intel Xeon).", "r²SCAN relaxation in VASP, 128 runs (170 atoms): 1,305 to 7,396 s each on 16 vCPUs (AMD EPYC, Intel Xeon).", "HSE06 single point in VASP, 4 runs (170 atoms): 1,923 to 3,424 s each on 16 vCPUs (AMD EPYC, Intel Xeon)."]}